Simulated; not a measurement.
{"formula": "AgTiTe3", "space_group": "P2_1/m", "property": "Bader charges", "method": {"name": "r²SCAN+rVV10, with Bader's analysis of the density", "program": "our DFT code", "known_error": "In our tests on over 100 crystals, our DFT code's and VASP's mean charges of an element differed by 0.01 e in the median, and by about 0.3 e at most, in perchlorates, where our DFT code's match a calculation with all the electrons."}, "notes": ["Sites are numbered by element in the order of the structure's list, and are given only where an element's atoms differ by 0.05 e or more.", "A Bader charge is not an oxidation state: in a salt it's usually smaller, and in an alloy it also counts how the atoms share the space.", "Our own script averages the atoms' charges, and gives any maximum of the density on a bond between two like atoms of a non-metal or metalloid to those atoms.", "Electrons between the atoms, as in an electride, count as an atom's unless the density has a maximum there.", "The values leave out spin–orbit coupling."], "caution": "The crystal's structure or ground state is in some doubt; see the notes after the results.", "values": {"mean_charges_e": {"Ag": 0.14, "Ti": 1.48, "Te": -0.54}, "charges_of_unlike_sites_e": {"Te1": -0.33, "Te2": -0.56, "Te3": -0.74}, "mean_basin_volumes_Å3": {"Ag": 21.6, "Ti": 10.9, "Te": 35.3}}, "structure": {"cell": {"a": 7.46, "b": 3.894, "c": 9.534, "beta": 88.06}, "sites": [["Ag", "2e", 0.1046, 0.25, 0.4138], ["Ti", "2e", 0.4178, 0.25, 0.8463], ["Te", "2e", 0.1015, 0.25, 0.7091], ["Te", "2e", 0.4611, 0.25, 0.335], ["Te", "2e", 0.7382, 0.25, 0.9794]], "relaxed_in": "r²SCAN+rVV10", "starting_structure": "a calculated one from the Alexandria database"}, "ground_state": {"method": "r²SCAN+rVV10", "program": "our DFT code", "energy_above_hull_meV_per_atom": 86, "magnetic_order": "none"}, "notes_on_the_results": {"notes": ["The remaining notes are on the crystal's structure and ground state.", "The crystal's relaxation moved far from the starting structure."]}, "run_times": {"this_property": ["Our DFT code, r²SCAN+rVV10 single point with Bader charges (10 atoms, 320 k-points): 17 s on 16 vCPUs (Intel Xeon)."]}}